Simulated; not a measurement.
{"formula": "MnFe2O4", "space_group": "Fd-3m", "property": "the electronic and static permittivities, Born charges and optical vibrations at Γ", "method": {"name": "the dielectric response, starting from the crystal as relaxed in PBE0", "program": "our DFT code", "run_in": "PBE0", "as_run": ["Our DFT code calculated the response to a field and the vibrations at Γ by perturbation theory in PBE0, for the relaxed crystal, in its magnetic order. The force constants come from a coarser k-mesh than usual, on which soft polar vibrations come out too soft."], "by_quantity": ["birefringence: PBE0, of the electrons alone, at long wavelengths; in size", "refractive index: PBE0, of the electrons alone, at long wavelengths"], "in_general": "Perturbation theory gives the electronic permittivity and, except in most magnets, the Born charges. Where it can't take the ground state's functional, another stands in. Harmonic vibrations give the ions' part. Against measurements, r²SCAN's electronic permittivity was typically 5% off (HSE06's 2%), at worst 31% high or 66% low, and the top frequency 3%. Across 120 crystals, r²SCAN's static permittivity was typically 4% off below 20, and 21% above. Our DFT code gives the electrons' response and force constants. A repeat uses VASP. Our own scripts take slopes where runs give only forces or Berry phases, impose symmetry and sum rules, find the modes, and apply Gonze and Lee's formulas.", "caveats": ["It is calculated as a normal spinel, with all the Mn on the tetrahedral sites. Real samples are partly inverted."]}, "notes": ["Our DFT code calculated the response to a field and the vibrations at Γ by perturbation theory in PBE0, for the relaxed crystal, in its magnetic order. The force constants come from a coarser k-mesh than usual, on which soft polar vibrations come out too soft."], "values": {"electronic_permittivity": 5.24, "static_permittivity": 18.2, "refractive_index": 2.288, "birefringence": 0, "lowest_optical_vibration_at_Γ_in_cm⁻¹": 124, "highest_vibration_at_Γ_without_the_longitudinal_shift_in_cm⁻¹": 652, "highest_vibration_at_Γ_with_the_longitudinal_shift_in_cm⁻¹": 652}, "structure": {"origin_choice": 2, "cell": {"a": 8.508}, "sites": [["Mn", "8a", 0.125, 0.125, 0.125], ["Fe", "16d", 0.5, 0.5, 0.5], ["O", "32e", 0.2616, 0.2616, 0.2616]], "relaxed_in": "PBE0", "starting_structure": "a measured one from the Crystallography Open Database"}, "notes_on_the_results": {"notes": ["Electronic permittivity ε∞, with the ions held: 5.24. Well below the gap and above the vibrations, the mean gives a refractive index of 2.288.", "Born charges in e, as means over directions: Mn +2.25, Fe +3.57 (principal values +2.86, +2.86 and +4.98), O −2.35.", "Static permittivity, with the ions free and the cell held: 18.2. Of the 12.9 that the ions add to the mean, 10.9 comes from the vibration at 289 cm⁻¹ (kinetic energy 56% O, 30% Fe and 13% Mn). The lowest vibration that adds 0.1 or more is at 178 cm⁻¹ (47% Mn and 46% Fe), and adds 0.27. The polar vibrations' mean frequency, weighted by what each adds and taken over inverse squares, is 294 cm⁻¹.", "Optical vibrations at Γ, without the longitudinal shift, in cm⁻¹: 124 (×3), 178* (×3), 193 (×3), 205 (×2), 289* (×3), 311 (×3), 340 (×3), 344 (×2), 360* (×3), 419, 462 (×3), 471 (×2), 524* (×3), 573 (×3), 626, 652. Those marked * are infrared-active. The lowest one's kinetic energy is 94% Fe, and the highest one's 100% O. With the field that a long polar wave brings, the polar vibrations reach 625 cm⁻¹ at most, so the highest frequency is still the 652 of one that isn't polar."]}, "run_times": {"this_calculation": ["Our DFT code, PBE0 DFPT Γ-point phonons with their ground state (14 atoms, 3×3×3 k-mesh, spin-polarised): 9.3 min on 16 vCPUs (Intel Xeon).", "Our DFT code, PBE0 single point (14 atoms, 4×4×4 k-mesh, spin-polarised): 65 s on 16 vCPUs (Intel Xeon).", "Our DFT code, PBE0 DFPT permittivity and Born charges with their ground state (14 atoms, 4×4×4 k-mesh, spin-polarised): 2.2 min on 32 vCPUs (Intel Xeon).", "Together these used 4.0 vCPU-hours."]}}